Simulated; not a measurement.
{"formula": "Ti5Sn3P", "space_group": "P6_3/mcm", "property": "Mössbauer parameters", "of": {"nucleus": "119Sn"}, "method": {"name": "r²SCAN", "program": "dft", "known_error": "In our tests its isomer shifts missed 27 measured ones by 0.12 mm/s on average, and its splittings were typically a quarter off, and too large for tin(II)."}, "notes": ["The parameters are for atoms at rest. Velocities are for the γ ray of 23.87 keV. The splitting has the sign of eQVzz, for the excited level's tabulated quadrupole moment Q of −132 mb (Stone, IAEA, INDC(NDS)-0833, 2021).", "The isomer shift is against CaSnO₃ or SnO₂, from the density at the nucleus by a straight line that is fitted to the measured shifts of 27 sites. How well it ranks similar crystals hasn't been tested.", "Spin–orbit coupling is left out, which can move the gradients at and beside Sn. In our tests it moved some heavy elements' by next to nothing, and Bi's in Bi₂Se₃ by over half."], "structure": {"cell": {"a": 8.157, "c": 5.553}, "sites": [["Ti", "4d", "1/3", "2/3", 0], ["Ti", "6g", 0.2486, 0, 0.25], ["Sn", "6g", 0.5997, 0, 0.25], ["P", "2b", 0, 0, 0]], "relaxed_in": "r²SCAN", "starting_structure": "a guess, made by putting other elements into another crystal's structure, and relaxing or resizing it with learned potentials"}, "values": {"sites": {"Sn": {"isomer_shift_mm_per_s": 1.72, "quadrupole_splitting_mm_per_s": 1.28, "Vzz_1e21_V_per_m2": -14.2, "asymmetry": 0.75, "Vzz_axis": "at right angles to c"}}}, "ground_state": {"method": "r²SCAN", "program": "dft", "energy_above_hull_meV_per_atom": 0, "magnetic_order": "none"}, "notes_on_the_results": {"notes": ["By Löwdin's projections, Sn's valence shell holds 1.39 s and 3.21 p electrons, of which the p orbital along the axis of Vzz holds 1.18 electrons, and the two across it 1.02 each on average. These counts move charge from anions to cations, so they compare only between sites with like neighbours, and to about 0.03 electron. In our tests an imbalance of under 0.2 electron followed the gradient poorly. In a few test crystals an s electron was worth about +3.6 mm/s of shift, and a p electron −0.4."]}, "run_times": {"this_property": ["r²SCAN single point with electric field gradients (18 atoms, 768 k-points): 20 s on 16 vCPUs (AMD EPYC).", "r²SCAN single point with electric field gradients (18 atoms, 324 k-points): 27 s on 4 vCPUs (AMD EPYC).", "r²SCAN single point (18 atoms, 324 k-points): 51 s on 4 vCPUs (AMD EPYC).", "Together these used 11 vCPU-minutes."]}}